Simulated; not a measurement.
{"formula": "Sc4NbRu5", "space_group": "P4/mmm", "property": "orbital make-up of the electronic states", "method": {"name": "r²SCAN, with Löwdin's projections of the states", "program": "our DFT code", "known_error": "In our tests on 61 crystals, our DFT code and VASP agreed within 0.05 eV on a centre and 1 point on a share nine times in ten, but another choice of orbitals often changes a share by 10 to 60% of itself, and typically moves a centre by 0.1 eV, or by 0.3 for an early metal's d and 0.7 for a metal's p."}, "notes": ["Our DFT code projects the states on free atoms' orbitals, made orthogonal by Löwdin's method, and our own script averages over energy, so counts and shares are approximate.", "A shell's centre is the mean energy of the middle 80% of its filled states, over all its element's atoms, and its marks are the means around their 10% and 90% points. Its count includes its share of the bonds, so a formally empty shell has one too.", "Energies are from the Fermi level, and states are counted down to −12 eV, or −17 for Sc 3d and Nb 4d. A shell may have gaps between its marks, so its centre is a mean and needn't be a level. Weight in a distant band can pull a mark far out, and the centre too.", "Densities of states are of both spins, and are converged to about 5%, except beside narrow peaks and in dips. Those at the Fermi level are averaged over about 0.1 eV, so beside a steep edge they take in its tail.", "The rest of the states lies in shells that aren't named, such as most elements' outer s, or in no orbital, as between the atoms. Most metals' empty p shells aren't projected on, so their neighbours' counts and shares take in part of that weight.", "The d shell of Sc is wide enough to take in part of the neighbours' states, so its weight in the filled states and at the Fermi level can be too high."], "values": {"filled_shells": {"Sc 3d": {"electrons_per_atom": 1.8, "centre_eV": -1.86, "lower_mark_eV": -3.3, "upper_mark_eV": -0.4}, "Nb 4d": {"electrons_per_atom": 4.0, "centre_eV": -3.16, "lower_mark_eV": -4.6, "upper_mark_eV": -1.0}, "Ru 4d": {"electrons_per_atom": 7.5, "centre_eV": -1.99, "lower_mark_eV": -3.6, "upper_mark_eV": -0.6}}, "states_at_the_fermi_level_per_eV_per_atom": 0.5, "mean_states_per_eV_per_atom_in_ranges_from_the_fermi_level": {"−1.5 to 0 eV": 1.24, "−0.3 to 0 eV": 0.69, "0 to 0.3 eV": 0.41, "0 to 1.5 eV": 0.45}, "shares_at_the_fermi_level_percent": {"Ru 4d": 38, "Sc 3d": 29, "Nb 4d": 7, "the rest": 26}, "states_at_the_fermi_level_per_eV_per_atom_of_its_element": {"Sc 3d": 0.37, "Nb 4d": 0.32, "Ru 4d": 0.38}}, "structure": {"cell": {"a": 3.179, "c": 16.025}, "sites": [["Sc", "2g", 0, 0, 0.2028], ["Sc", "2g", 0, 0, 0.4006], ["Nb", "1a", 0, 0, 0], ["Ru", "1d", 0.5, 0.5, 0.5], ["Ru", "2h", 0.5, 0.5, 0.0934], ["Ru", "2h", 0.5, 0.5, 0.2979]], "relaxed_in": "r²SCAN", "starting_structure": "a calculated one from the Alexandria database"}, "ground_state": {"method": "r²SCAN", "program": "our DFT code", "energy_above_hull_meV_per_atom": 22, "magnetic_order": "none"}, "notes_on_the_results": {"notes": ["Within 1.5 eV of the Fermi level the density of states, per eV and atom and averaged over about 0.1 eV, is highest (1.65) at the lower end of that range. Within 1.5 eV of the Fermi level it is lowest (0.28) at +0.75 eV."]}, "run_times": {"this_property": ["Our DFT code, r²SCAN single point with density of states (10 atoms, 363 k-points, 1,764-point k-mesh for the density of states): 18 s on 16 vCPUs (AMD EPYC)."]}}